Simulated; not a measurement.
{"formula": "Na3AgBr4", "space_group": "Pm-3m", "property": "refractive index and optical absorption", "method": {"name": "r²SCAN+rVV10 by independent particles, moved to HSE06's gap, without excitons, local fields, phonons or spin–orbit coupling", "program": "dft", "known_error": "In our tests on 54 crystals with direct gaps over 1.2 eV, it missed the refractive index measured below the gap by 3% on average, while Abbe numbers were about a quarter too high, and absorption near the edge was often only half the measured."}, "notes": ["The onsets share the error of HSE06's gap. In our tests on 80 compounds of Cu or Ag, HSE06 missed the measured gap by 0.35 eV on average, and was usually too narrow.", "The remaining notes are on the crystal's structure and ground state.", "r²SCAN+rVV10 puts Cu's and Ag's filled d levels too high, so such a compound's gap is typically 1 to 2 eV too narrow, and can close."], "structure": {"cell": {"a": 5.842}, "sites": [["Na", "3c", 0, 0.5, 0.5], ["Ag", "1a", 0, 0, 0], ["Br", "1b", 0.5, 0.5, 0.5], ["Br", "3d", 0.5, 0, 0]], "relaxed_in": "r²SCAN+rVV10", "starting_structure": "a calculated one from the Alexandria database"}, "values": {"refractive_index_at_long_wavelengths": 1.84, "electronic_permittivity": 3.38, "refractive_index_at_589_nm": 1.89, "abbe_number": 25, "onset_of_direct_absorption_at_1_per_μm_eV": 4.1, "onset_above_band_gap_eV": 1.42, "onset_of_direct_absorption_at_10_per_μm_eV": 4.61, "direct_absorption_at_589_nm_per_μm": 0, "efficiency_of_an_ideal_solar_cell_0.5_μm_thick_by_direct_absorption_percent": 0.0}, "ground_state": {"method": "r²SCAN+rVV10", "program": "dft", "energy_above_hull_meV_per_atom": 6, "magnetic_order": "none"}, "notes_on_the_results": {"notes": ["Every transition is moved up by 0.66 eV, which makes the least direct gap 4.08 eV, as in HSE06. The band gap in HSE06 is 2.68 eV, and without phonons nothing is absorbed between the two.", "The transition across r²SCAN+rVV10's least direct gap, at Γ, is allowed: its Kane energy 2|p|²/m is 4.58 eV, as a mean over polarisations. That is summed over the 3 transitions within about 0.03 eV of the lowest.", "Up to 11 eV, the mean ε₂, smoothed by 0.1 eV, has peaks of 3.3 at 5.6 eV, 3.6 at 8.0 eV, 6.0 at 9.2 eV and 5.6 at 10.3 eV.", "Sunlight (AM1.5G) offers 4.2 mA/cm² above the band gap of 2.68 eV, of which a film 500 nm thick on a mirror, with no reflection at its front, absorbs 0.0 by direct transitions. With only the radiative loss of a perfect absorber with that gap, a film's efficiency would be 0.0%. With so indirect a gap a real film also absorbs with a phonon's help, as silicon does, and could be far more efficient."]}, "run_times": {"this_property": ["HSE06 single point with band energies (8 atoms, 54 k-points, bands at 1 k-point): 16 s on 16 vCPUs (Intel Xeon).", "r²SCAN+rVV10 single point with independent-particle optics (8 atoms, 5×5×5 k-mesh, 74 bands, k·p interpolation between the k-points): 23 s on 4 vCPUs (Intel Xeon).", "r²SCAN+rVV10 single point with independent-particle optics (8 atoms, 5×5×5 k-mesh, 1 k-point for the optics, 17 empty bands): 13 s on 4 vCPUs (Intel Xeon).", "Together these used 6.7 vCPU-minutes."]}}